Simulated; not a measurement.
{"formula": "Ag4ICl3", "space_group": "I-42m", "property": "band gap", "method": {"name": "HSE06, without phonons or spin–orbit coupling, but for the values that name the coupling", "program": "dft", "known_error": "In our tests on 80 compounds of Cu or Ag, HSE06 missed the measured gap by 0.35 eV on average, and was usually too narrow."}, "notes": ["The change that spin–orbit coupling makes to the gap is from HSE06 made self-consistent with it."], "structure": {"cell": {"a": 6.071, "c": 12.173}, "sites": [["Ag", "8i", 0.2339, 0.2339, 0.3674], ["I", "2a", 0, 0, 0], ["Cl", "2b", 0, 0, 0.5], ["Cl", "4d", 0, 0.5, 0.25]], "relaxed_in": "r²SCAN+rVV10", "starting_structure": "a calculated one from the Open Quantum Materials Database"}, "values": {"band_gap_eV": 2.56, "gap_type": "direct", "valence_top_at": "Γ", "conduction_bottom_at": "Γ", "least_direct_gap_eV": 2.56, "band_gap_with_spin_orbit_eV": 2.47, "least_direct_gap_with_spin_orbit_eV": 2.47}, "ground_state": {"method": "r²SCAN+rVV10", "program": "dft", "energy_above_hull_meV_per_atom": 76, "band_gap_eV": 1.56, "band_gap_with_spin_orbit_eV": 1.51, "magnetic_order": "none"}, "run_times": {"this_property": ["HSE06 single point with band energies (8 atoms, 75 k-points, bands at 4 k-points): 49 s on 16 vCPUs (Intel Xeon).", "HSE06 single point (8 atoms, 16 k-points): 5 s on 16 vCPUs (AMD EPYC).", "HSE06+SOC single point (8 atoms, 16 k-points): 76 s on 16 vCPUs (Intel Xeon).", "Together these used 35 vCPU-minutes."]}}